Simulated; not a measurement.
{"property": "hyperfine couplings of a paramagnetic defect, as ESR and ENDOR would see them", "host": "wurtzite AlN", "formula": "AlN", "defect": "Li on a site of Al next to O on a site of N", "symbol": "Li_Al–O_N", "charge": 0, "spin_S": "1/2", "method": "Every coupling is calculated by DFT, and not measured, in the plane-wave PAW program VASP 6.6.1 (a patched build), with the tensors as in Szász, Hornos, Marsman and Gali (Phys. Rev. B 88, 075202). Each is under its method's name: the screened hybrid HSE06; DD-PBE0, an unscreened hybrid with a share of 1/ε∞ = 0.236 of exact exchange (with ε∞ from r²SCAN in our DFT code); the meta-GGA r²SCAN; or the GGA PBEsol. With less exact exchange a trapped carrier tends to spread further. The cell has 160 sites, on r²SCAN's lattice from our DFT code, with the Γ point alone, a cutoff of 435 eV and the PAW files Al_GW, Li_sv_GW, N and O. The starting structure and the spin came from an earlier search over sites, shapes and spins, in r²SCAN and HSE06 in our DFT code. HSE06 relaxed it at that spin, aiming at forces under 0.05 eV/Å. Each method was then made self-consistent at that one structure and spin, from HSE06's orbitals. To show the one k-point's error, which is probably smaller in the hybrids, PBEsol was also run on a 2×2×2 Monkhorst–Pack mesh. The contact term includes VASP's perturbative term for the core's polarisation at N and O, which VASP finds with a GGA's potential in every method. It leaves out the frozen core's polarisation at Al. The calculation is scalar-relativistic, with no spin–orbit coupling, and so has no g shift and no orbital term. It has no vibrations either. Nuclear spins, moments and abundances are from EasySpin's table, after Stone (IAEA INDC(NDS)-0658 and 0650).", "lab_check": "For nuclei other than transition-metal guests' own, the method passed its check against 73 measured couplings of 45 centres: HSE06's median error in a coupling's size was 7%, with 65 within 30%. DD-PBE0's was 7%, r²SCAN's 10% and PBEsol's 19%. HSE06's median error in 16 measured quadrupole couplings' sizes was 8%, and 58 of 71 centres had the point group of their source's model. Signs weren't checked, and many of the measured values were read from abstracts or from others' tables. Another 8 measured centres have no finished calculation.", "known_error": "In tests in HSE06 on a few centres, the largest coupling of the atom with the most spin changed by up to 7% in a cell twice as large (5 centres, in SiC, AlN, Si₃N₄ and HfO₂), by up to 3% with a higher cutoff and finer grids (9 centres), and by under 1% when relaxed further (10). In the first two of those tests, weaker couplings changed by up to 11% and 6%. All of those were at the Γ point. For five more centres in smaller cells of InGaZnO₄, In₂O₃ and ZnO, three of them at a mean-value point, the higher cutoff and finer grids changed none by over 4%. In narrower gaps the spin reaches further, and the errors are larger: for Se⁺ in Si, in PBEsol, 512 sites on a mesh changed the nearest Si's coupling by about 20%, and a weaker one by over a factor of two. Each PAW file was tested on a few small radicals or free ions, against all-electron X2C in PySCF in the same functional, with the coupling's operator by our own code. Each isotope below has VASP's error in a for the worst test with s-like spin, and for the worst with pure p or d spin, whose a comes from polarisation alone, where there was such a test. Those errors are percentages of the all-electron HSE06 value, and a positive one lies on the side away from zero. With p or d spin, much of r²SCAN's and PBEsol's difference from HSE06 in a is this error in the core's treatment, so b and the atoms' spins compare the functionals more fairly. The field gradients weren't tested in that way. Quadrupole couplings of B, Zn, Ga, Ge and In may be somewhat off. Searching 61 defects again, with three times the random moves, found a lower state at 7 of their 183 stable charges (4%).", "definitions": "Couplings are for H = S·A·I, with the state's whole spin S, and include the sign of the isotope's magnetic moment. The isotropic part a is the contact term. The axial part b is half of the dipolar principal value of largest size, so an axial tensor has a + 2b along its axis and a − b across it. At g = 2, 28.0 MHz splits a line by 1 mT. Vzz is the electric field gradient's principal value of largest size, and η is |Vxx − Vyy|/|Vzz|. In the methods other than HSE06, b and Vzz are from the principal values whose axes lie nearest to HSE06's. An atom's spin is the net spin, in electrons, of all the space that is nearer to it than to any other atom, so a vacancy's is shared among its neighbours. The parts by angular momentum are those within its PAW sphere, which misses much of a diffuse orbital and can take in some of a neighbour's. Places are in Å from the defect's middle. They and the axes are in the Cartesian frame of the primitive cell below. A small v is a vacancy.", "notes": ["The quadrupole coupling of Al may be somewhat too small, through its PAW file.", "The quadrupole coupling of Li may be somewhat too large. "], "structure_in_HSE06": {"in_words": "One O lies on a 4-fold site of N, with 3 Al at 1.86 to 1.88 Å and 1 Li at 2.03 Å. One Li lies on a 4-fold site of Al, with 3 N at 1.92 to 2.35 Å and 1 O at 2.03 Å. Those two atoms are 2.03 Å apart.", "atoms_as_element_x_y_z_spin": ["O -0.86 -0.50 -0.22 0.00", "Li 0.86 0.50 0.22 0.02", "Al -2.29 0.50 0.43 0.00", "Al -0.72 -2.23 0.42 0.00", "Al -0.72 -0.41 -2.09 0.00", "N 2.48 -0.47 -0.15 0.04", "N 0.84 2.39 -0.15 0.04", "N 0.85 0.49 2.57 0.74"]}, "spin_on_all_atoms_by_element": {"HSE06": {"Al": 0.0, "Li": 0.02, "N": 0.97, "O": 0.0}, "DD-PBE0": {"Al": 0.0, "Li": 0.02, "N": 0.97, "O": 0.0}, "r²SCAN": {"Al": 0.0, "Li": 0.02, "N": 0.98, "O": 0.0}, "PBEsol": {"Al": 0.02, "Li": 0.02, "N": 0.95, "O": 0.0}, "PBEsol on the mesh": {"Al": 0.02, "Li": 0.02, "N": 0.95, "O": 0.0}}, "isotopes": {"⁷Li": {"I": "3/2", "γ/2π_MHz/T": 16.548, "Q_barn": -0.04, "natural_abundance_percent": 92.41, "tests_on_radicals": {"with s-like spin": {"all_electron_a_in_HSE06_MHz": 385, "VASP's_error_percent": {"HSE06": -5, "r²SCAN": -7, "PBEsol": -4}}}}, "¹⁷O": {"I": "5/2", "γ/2π_MHz/T": -5.774, "Q_barn": -0.0256, "natural_abundance_percent": 0.038, "tests_on_radicals": {"with s-like spin": {"all_electron_a_in_HSE06_MHz": -275, "VASP's_error_percent": {"HSE06": 3, "r²SCAN": 15, "PBEsol": 6}}, "with pure p spin": {"all_electron_a_in_HSE06_MHz": -58.8, "VASP's_error_percent": {"HSE06": 5, "r²SCAN": 69, "PBEsol": 19}}, "VASP's_error_in_b_in_HSE06_percent": 2}}, "¹⁴N": {"I": "1", "γ/2π_MHz/T": 3.078, "Q_barn": 0.02044, "natural_abundance_percent": 99.632, "tests_on_radicals": {"with s-like spin": {"all_electron_a_in_HSE06_MHz": 127, "VASP's_error_percent": {"HSE06": 2, "r²SCAN": 13, "PBEsol": 5}}, "with pure p spin": {"all_electron_a_in_HSE06_MHz": 26.2, "VASP's_error_percent": {"HSE06": 6, "r²SCAN": 67, "PBEsol": 22}}, "VASP's_error_in_b_in_HSE06_percent": 3}}, "²⁷Al": {"I": "5/2", "γ/2π_MHz/T": 11.103, "Q_barn": 0.1466, "natural_abundance_percent": 100.0, "tests_on_radicals": {"with s-like spin": {"all_electron_a_in_HSE06_MHz": 640, "VASP's_error_percent": {"HSE06": -1, "r²SCAN": -5, "PBEsol": 0}}, "with pure p spin": {"all_electron_a_in_HSE06_MHz": -118, "VASP's_error_percent": {"HSE06": 4, "r²SCAN": 11, "PBEsol": -4}}, "VASP's_error_in_b_in_HSE06_percent": 0}}}, "about_the_shells": "No symmetry was imposed on the runs. The approximate point group has those of the crystal's operations that keep the nearby atoms within 0.07 Å (0.2 Å in a flexible network, if its bonds match), and the main spins and their couplings within 15%, in HSE06 or on a mesh if one was run. Spins and tensors are averaged over it, since the supercell and its k-point often have less symmetry than the defect. Where they split like nuclei by more than that, the group found is too low. A shell is the nuclei of one element that lie about as far from the defect's middle and whose principal values match within about 5% of the largest, by symmetry or by chance. Its values are their mean, and its place, neighbours and axis are those of one of them. Only the defect's own atoms, those with the most spin and the most strongly coupled are given, and none that lies nearly as close to the defect's image in the next cell. The values are for one frozen structure, whose spin can be gathered on fewer atoms than ESR finds. A real centre that hops or tunnels between like distortions shows their average, and one on another of the host's sites may differ.", "approximate_point_group": "Cs", "shells": [{"nucleus": "⁷Li", "count": 1, "role": "the defect's own", "place_Å": "0.86 0.50 0.22", "from_the_nearest_atom_with_the_most_spin_Å": 2.35, "neighbours": "3 N at 1.92 to 2.35 Å and 1 O at 2.03 Å", "spin_on_each_atom": {"HSE06": 0.023, "DD-PBE0": 0.023, "r²SCAN": 0.021, "PBEsol": 0.024, "PBEsol on the mesh": 0.024}, "spin_in_its_sphere_in_HSE06": {"s": -0.001, "p": 0.002}, "isotropic_a_MHz": {"HSE06": -8.11, "DD-PBE0": -8.13, "PBEsol": -3.67, "PBEsol on the mesh": -3.67}, "axial_b_MHz": {"HSE06": 2.7, "DD-PBE0": 2.68, "r²SCAN": 2.34, "PBEsol": 1.73, "PBEsol on the mesh": 1.76}, "principal_values_in_HSE06_MHz": [-11.0, -10.6, -2.7], "axis_of_b_in_HSE06": "-0.08 -0.04 1.00", "quadrupole_coupling_eQVzz/h_MHz": {"HSE06": -0.34, "DD-PBE0": -0.34, "r²SCAN": -0.33, "PBEsol": -0.28, "PBEsol on the mesh": -0.28}, "η_in_HSE06": 0.96}, {"nucleus": "¹⁷O", "count": 1, "role": "the defect's own", "place_Å": "-0.86 -0.50 -0.22", "from_the_nearest_atom_with_the_most_spin_Å": 3.42, "neighbours": "3 Al at 1.86 to 1.88 Å and 1 Li at 2.03 Å", "spin_on_each_atom": {"HSE06": 0.002, "DD-PBE0": 0.002, "r²SCAN": 0.002, "PBEsol": 0.002, "PBEsol on the mesh": 0.002}, "spin_in_its_sphere_in_HSE06": {"p": 0.002}, "isotropic_a_MHz": {"HSE06": -0.11, "DD-PBE0": -0.09, "r²SCAN": -0.03, "PBEsol": 0.2, "PBEsol on the mesh": 0.39}, "core's_part_of_a_in_HSE06_MHz": 0.34, "axial_b_MHz": {"HSE06": -0.64, "DD-PBE0": -0.64, "r²SCAN": -0.61, "PBEsol": -0.48, "PBEsol on the mesh": -0.45}, "principal_values_in_HSE06_MHz": [-1.39, 0.55, 0.51], "axis_of_b_in_HSE06": "0.48 0.28 0.83", "quadrupole_coupling_eQVzz/h_MHz": {"HSE06": 2.51, "DD-PBE0": 2.5, "r²SCAN": 2.44, "PBEsol": 2.41, "PBEsol on the mesh": 2.38}, "η_in_HSE06": 0.0}, {"nucleus": "¹⁴N", "count": 1, "role": "the one with the most spin in HSE06", "place_Å": "0.85 0.49 2.57", "neighbours": "3 Al at 1.89 Å and 1 Li at 2.35 Å", "spin_on_each_atom": {"HSE06": 0.738, "DD-PBE0": 0.734, "r²SCAN": 0.667, "PBEsol": 0.53, "PBEsol on the mesh": 0.537}, "spin_in_its_sphere_in_HSE06": {"s": 0.017, "p": 0.482}, "isotropic_a_MHz": {"HSE06": 21.1, "DD-PBE0": 20.5, "r²SCAN": 39.6, "PBEsol": 13.0, "PBEsol on the mesh": 13.6}, "core's_part_of_a_in_HSE06_MHz": -34.0, "axial_b_MHz": {"HSE06": 34.4, "DD-PBE0": 34.3, "r²SCAN": 31.8, "PBEsol": 24.5, "PBEsol on the mesh": 24.9}, "principal_values_in_HSE06_MHz": [89.9, -13.4, -13.4], "axis_of_b_in_HSE06": "-0.01 -0.01 1.00", "quadrupole_coupling_eQVzz/h_MHz": {"HSE06": 5.45, "DD-PBE0": 5.43, "r²SCAN": 4.9, "PBEsol": 3.77, "PBEsol on the mesh": 3.82}, "η_in_HSE06": 0.01}, {"nucleus": "²⁷Al", "count": 1, "place_Å": "-0.75 -0.43 2.96", "from_the_nearest_atom_with_the_most_spin_Å": 1.89, "neighbours": "4 N at 1.87 to 1.89 Å", "spin_on_each_atom": {"HSE06": 0.0, "DD-PBE0": 0.001, "r²SCAN": -0.001, "PBEsol": 0.003, "PBEsol on the mesh": 0.003}, "spin_in_its_sphere_in_HSE06": {"s": -0.003, "p": -0.005, "d": 0.005}, "isotropic_a_MHz": {"HSE06": -26.7, "DD-PBE0": -26.5, "r²SCAN": -25.3, "PBEsol": -18.4, "PBEsol on the mesh": -18.7}, "axial_b_MHz": {"HSE06": 1.28, "DD-PBE0": 1.28, "r²SCAN": 1.01, "PBEsol": 0.97, "PBEsol on the mesh": 1.02}, "principal_values_in_HSE06_MHz": [-28.4, -27.5, -24.1], "axis_of_b_in_HSE06": "0.86 0.50 -0.06", "quadrupole_coupling_eQVzz/h_MHz": {"HSE06": 3.78, "DD-PBE0": 3.77, "r²SCAN": 3.37, "PBEsol": 3.1, "PBEsol on the mesh": 3.09}, "η_in_HSE06": 0.16}, {"nucleus": "²⁷Al", "count": 2, "place_Å": "2.46 -0.44 2.92", "from_the_nearest_atom_with_the_most_spin_Å": 1.89, "neighbours": "4 N at 1.87 to 1.91 Å", "spin_on_each_atom": {"HSE06": -0.003, "DD-PBE0": -0.003, "r²SCAN": -0.005, "PBEsol": -0.001, "PBEsol on the mesh": -0.001}, "spin_in_its_sphere_in_HSE06": {"s": -0.003, "p": -0.005, "d": 0.003}, "isotropic_a_MHz": {"HSE06": -26.6, "DD-PBE0": -26.4, "r²SCAN": -25.1, "PBEsol": -18.9, "PBEsol on the mesh": -19.1}, "axial_b_MHz": {"HSE06": 0.98, "DD-PBE0": 0.98, "r²SCAN": 0.68, "PBEsol": 0.63, "PBEsol on the mesh": 0.67}, "principal_values_in_HSE06_MHz": [-28.1, -27.2, -24.7], "axis_of_b_in_HSE06": "0.87 -0.49 0.05", "quadrupole_coupling_eQVzz/h_MHz": {"HSE06": 5.43, "DD-PBE0": 5.43, "r²SCAN": 5.18, "PBEsol": 5.11, "PBEsol on the mesh": 5.09}, "η_in_HSE06": 0.44}, {"nucleus": "¹⁴N", "count": 2, "place_Å": "2.41 -0.41 4.83", "from_the_nearest_atom_with_the_most_spin_Å": 2.89, "neighbours": "4 Al at 1.89 to 1.91 Å", "spin_on_each_atom": {"HSE06": 0.043, "DD-PBE0": 0.044, "r²SCAN": 0.047, "PBEsol": 0.05, "PBEsol on the mesh": 0.049}, "spin_in_its_sphere_in_HSE06": {"s": 0.002, "p": 0.033}, "isotropic_a_MHz": {"HSE06": 3.45, "DD-PBE0": 3.38, "r²SCAN": 4.21, "PBEsol": 2.28, "PBEsol on the mesh": 2.12}, "core's_part_of_a_in_HSE06_MHz": -2.35, "axial_b_MHz": {"HSE06": 2.53, "DD-PBE0": 2.53, "r²SCAN": 2.69, "PBEsol": 2.64, "PBEsol on the mesh": 2.59}, "principal_values_in_HSE06_MHz": [8.5, 0.94, 0.9], "axis_of_b_in_HSE06": "0.50 -0.28 0.82", "quadrupole_coupling_eQVzz/h_MHz": {"HSE06": 0.22, "DD-PBE0": 0.22, "r²SCAN": 0.22, "PBEsol": 0.25, "PBEsol on the mesh": 0.21}, "η_in_HSE06": 0.4}, {"nucleus": "¹⁴N", "count": 2, "place_Å": "2.48 -0.47 -0.15", "from_the_nearest_atom_with_the_most_spin_Å": 3.31, "neighbours": "3 Al at 1.82 to 1.85 Å and 1 Li at 1.92 Å", "spin_on_each_atom": {"HSE06": 0.043, "DD-PBE0": 0.043, "r²SCAN": 0.064, "PBEsol": 0.089, "PBEsol on the mesh": 0.089}, "spin_in_its_sphere_in_HSE06": {"s": 0.002, "p": 0.03}, "isotropic_a_MHz": {"HSE06": 3.63, "DD-PBE0": 3.59, "r²SCAN": 5.64, "PBEsol": 3.79, "PBEsol on the mesh": 3.87}, "core's_part_of_a_in_HSE06_MHz": -2.17, "axial_b_MHz": {"HSE06": 2.31, "DD-PBE0": 2.35, "r²SCAN": 3.33, "PBEsol": 4.3, "PBEsol on the mesh": 4.31}, "principal_values_in_HSE06_MHz": [8.25, 1.33, 1.32], "axis_of_b_in_HSE06": "-0.63 0.30 0.71", "quadrupole_coupling_eQVzz/h_MHz": {"HSE06": -0.52, "DD-PBE0": -0.52, "r²SCAN": -0.48, "PBEsol": -0.46, "PBEsol on the mesh": -0.46}, "η_in_HSE06": 0.92}, {"nucleus": "¹⁴N", "count": 1, "place_Å": "-0.71 -0.41 4.84", "from_the_nearest_atom_with_the_most_spin_Å": 2.9, "neighbours": "4 Al at 1.88 to 1.89 Å", "spin_on_each_atom": {"HSE06": 0.042, "DD-PBE0": 0.043, "r²SCAN": 0.046, "PBEsol": 0.048, "PBEsol on the mesh": 0.048}, "spin_in_its_sphere_in_HSE06": {"s": 0.002, "p": 0.032}, "isotropic_a_MHz": {"HSE06": 3.19, "DD-PBE0": 3.12, "r²SCAN": 3.96, "PBEsol": 2.08, "PBEsol on the mesh": 1.97}, "core's_part_of_a_in_HSE06_MHz": -2.3, "axial_b_MHz": {"HSE06": 2.47, "DD-PBE0": 2.48, "r²SCAN": 2.64, "PBEsol": 2.55, "PBEsol on the mesh": 2.55}, "principal_values_in_HSE06_MHz": [8.13, 0.74, 0.69], "axis_of_b_in_HSE06": "-0.51 -0.30 0.81", "quadrupole_coupling_eQVzz/h_MHz": {"HSE06": 0.2, "DD-PBE0": 0.2, "r²SCAN": 0.19, "PBEsol": 0.2, "PBEsol on the mesh": 0.17}, "η_in_HSE06": 0.31}], "agreement_between_methods": {"about": "Each is against HSE06. The overlap is 1 − Σ|s − s′|/Σ(|s| + |s′|) over all atoms, and is 1 where their spins are the same. The counts and the mean are over the shells above that have a principal value of 5 MHz or more in HSE06, and the mean is of the changes' sizes, in the principal value whose axis lies nearest to that of HSE06's largest. DD-PBE0 has nearly HSE06's share of exact exchange in this host, so their agreement is little test.", "DD-PBE0": {"overlap_of_the_atoms'_spins": 1.0, "shells_with_the_same_sign_of_a": "7 of 7", "same_strongest_shell": true, "mean_change_in_the_largest_principal_value_percent": 1}, "r²SCAN": {"overlap_of_the_atoms'_spins": 0.92, "shells_with_the_same_sign_of_a": "6 of 6", "same_strongest_shell": true, "mean_change_in_the_largest_principal_value_percent": 17}, "PBEsol": {"overlap_of_the_atoms'_spins": 0.8, "shells_with_the_same_sign_of_a": "7 of 7", "same_strongest_shell": true, "mean_change_in_the_largest_principal_value_percent": 30}}, "host_crystal": {"space_group": "P6_3mc", "primitive_cell_Å": ["3.1071 0.0000 0.0000", "-1.5536 2.6908 0.0000", "0.0000 0.0000 4.9789"], "supercell_matrix": [[-4, 0, 0], [1, -2, 2], [2, 5, 0]], "nearest_image_Å": 12.4}, "run_times": ["a rough start in PBEsol or PBEsol+U, an HSE06 relaxation, and the couplings in HSE06 and then in the three other methods, and in PBEsol on a mesh, in VASP (160 atoms): 2,821 s on 16 vCPUs (AMD EPYC)."]}